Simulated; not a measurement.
{"formula": "C8H10ClN3O", "space_group": "P-1", "property": "refractive index and optical absorption", "method": {"name": "r²SCAN+rVV10 by independent particles, moved to HSE06's gap, without excitons, local fields, phonons or spin–orbit coupling", "program": "dft", "known_error": "In our tests on three crystals of molecules or rare-gas atoms the refractive index was 6 to 9% too high, partly because their relaxed cells are denser than the measured ones."}, "notes": ["Local fields, which are strong in a molecule or a molecular ion, would lower the index most along its bonds, and can halve the birefringence, though they hardly changed a carbonate's.", "The onsets rest on HSE06's gap, which is too narrow in such crystals, and leave out excitons, which lower a real edge and so take back much of that error, or reverse it. In our two tests, that gap lay 0.3 and 0.4 eV above the measured edge of absorption.", "Coordinates of k are in the reciprocal axes of the conventional cell.", "The remaining notes are on the crystal's structure and ground state.", "In a crystal of molecules, the gap in r²SCAN+rVV10 was typically 35 to 45% narrower than by G₀W₀ in our tests."], "caution": "The crystal's structure or ground state is in some doubt; see the notes after the results.", "structure": {"cell": {"a": 7.018, "b": 8.367, "c": 8.596, "alpha": 114.5, "beta": 99.88, "gamma": 90.13}, "sites": [["C", "2i", 0.0016, 0.3319, 0.0912], ["C", "2i", 0.0212, 0.4873, 0.2425], ["C", "2i", 0.1197, 0.4783, 0.6558], ["C", "2i", 0.1244, 0.1334, 0.8154], ["C", "2i", 0.1369, 0.2855, 0.9728], ["C", "2i", 0.2784, 0.6004, 0.7017], ["C", "2i", 0.2844, 0.1549, 0.7517], ["C", "2i", 0.2926, 0.7526, 0.8515], ["H", "2i", 0.0137, 0.0249, 0.7546], ["H", "2i", 0.1082, 0.3556, 0.5399], ["H", "2i", 0.1456, 0.5805, 0.2773], ["H", "2i", 0.1803, 0.8962, 0.0647], ["H", "2i", 0.3367, 0.8958, 0.3611], ["H", "2i", 0.3339, 0.0733, 0.6346], ["H", "2i", 0.3908, 0.5783, 0.6251], ["H", "2i", 0.4115, 0.8533, 0.8972], ["H", "2i", 0.4485, 0.8151, 0.4814], ["H", "2i", 0.5046, 0.3658, 0.8565], ["O", "2i", 0.3497, 0.7873, 0.3771], ["N", "2i", 0.1558, 0.7817, 0.9501], ["N", "2i", 0.2953, 0.3931, 0.0033], ["N", "2i", 0.3811, 0.3096, 0.8673], ["Cl", "2i", 0.3159, 0.1232, 0.2916]], "relaxed_in": "r²SCAN+rVV10", "starting_structure": "a measured one from the Crystallography Open Database"}, "values": {"refractive_index_at_long_wavelengths": 1.79, "electronic_permittivity": 3.2, "refractive_index_at_589_nm": 1.85, "refractive_index_at_589_nm_by_polarisation": {"at 43° from b": 1.55, "at 48° from b": 1.88, "at 34° from a": 2.09}, "birefringence_at_long_wavelengths": 0.449, "birefringence_at_589_nm": 0.542, "abbe_number": 15, "onset_of_direct_absorption_at_1_per_μm_eV": 3.75, "onset_above_band_gap_eV": 0.06, "onset_of_direct_absorption_at_10_per_μm_eV": 3.76, "direct_absorption_at_589_nm_per_μm": 0, "efficiency_of_an_ideal_solar_cell_0.5_μm_thick_by_direct_absorption_percent": 0.4}, "ground_state": {"method": "r²SCAN+rVV10", "program": "dft", "energy_above_hull_meV_per_atom": 214, "magnetic_order": "none"}, "notes_on_the_results": {"notes": ["Every transition is moved up by 0.73 eV, which makes the least direct gap 3.75 eV, as in HSE06. The band gap in HSE06 is 3.70 eV, and without phonons nothing is absorbed between the two.", "The transition across r²SCAN+rVV10's least direct gap, at a point near k = (0.03, −0.32, 0.22), is weak: its Kane energy 2|p|²/m is 0.44 eV, as a mean over polarisations. The first transition at that point whose mean Kane energy is 1 eV or more lies 1.83 eV higher. But absorption is strong just above that gap, so the transition across the least direct gap doesn't describe the edge.", "Some polarisation reaches 1 per μm at 3.75 eV, and at 4.12 eV all of them do, a spread of 0.37 eV. The first polarisation lies at 33° from a and the last at 58° from c, 86° apart.", "Up to 11 eV, the mean ε₂, smoothed by 0.1 eV, has 5 peaks, of which the lowest in energy and the most prominent are 3.0 at 4.2 eV, 2.1 at 5.7 eV, 3.9 at 6.7 eV and 1.6 at 8.1 eV.", "The remaining notes are on the crystal's structure and ground state.", "The crystal's relaxation moved far from the starting structure."]}, "run_times": {"this_property": ["HSE06 single point with band energies (46 atoms, 36 k-points, bands at 8 k-points): 28 s on 32 vCPUs (AMD EPYC).", "r²SCAN+rVV10 single point with independent-particle optics (46 atoms, 36 k-points, 180 bands, k·p interpolation between the k-points): 32 s on 16 vCPUs (AMD EPYC).", "r²SCAN+rVV10 single point with independent-particle optics (46 atoms, 36 k-points, 1 k-point for the optics, 65 empty bands): 25 s on 16 vCPUs (AMD EPYC).", "Together these used 30 vCPU-minutes."]}}